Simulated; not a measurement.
{"formula": "BaS", "space_group": "Fm-3m", "property": "the cohesive energy", "method": {"name": "diffusion Monte Carlo on cohesion, starting from the crystal as relaxed in r²SCAN+rVV10", "program": "QMCPACK 4.4.0; Quantum ESPRESSO 7.5", "as_run": ["QMCPACK calculated the energy by diffusion Monte Carlo, with the nodes of LDA's orbitals, for the structure that r²SCAN+rVV10 relaxed, and moved no atom."], "by_quantity": ["cohesive energy: diffusion Monte Carlo"], "in_general": "Fixed-node diffusion Monte Carlo on LDA's orbitals with ccECP pseudopotentials, extrapolated from two supercells and two time steps, without vibrations or spin–orbit coupling. In our tests this set-up missed twelve simple crystals' measurements without zero-point energy (Goldzak et al., 2022) by 0.05 eV per atom on average and 0.12 at most. r²SCAN's average was 0.06. This set-up missed some compounds of Ti or later groups' metals by up to 0.8. Quantum ESPRESSO gives the crystal's orbitals and size corrections, and QMCPACK its energy. The free atoms are QMCPACK's on PySCF's orbitals, or PySCF's alone for H, Li, Be, Na and Mg. Our own scripts extrapolate the energies.", "caveats": ["The error is that of the walks' statistics and of the extrapolation from two supercells to an endless crystal, with an allowance for the fixed nodes and the pseudopotentials. That allowance, 0.06 eV per atom, mostly cancels between two forms of one formula. But a run scatters by about 0.02, or about its statistical error where that is larger, and such scatter doesn't cancel."]}, "notes": ["QMCPACK calculated the energy by diffusion Monte Carlo, with the nodes of LDA's orbitals, for the structure that r²SCAN+rVV10 relaxed, and moved no atom.", "The error is that of the walks' statistics and of the extrapolation from two supercells to an endless crystal, with an allowance for the fixed nodes and the pseudopotentials. That allowance, 0.06 eV per atom, mostly cancels between two forms of one formula. But a run scatters by about 0.02, or about its statistical error where that is larger, and such scatter doesn't cancel. The statistical error is a chosen aim, which longer walks would lower."], "structure": {"cell": {"a": 6.392}, "sites": [["Ba", "4a", 0, 0, 0], ["S", "4b", 0.5, 0.5, 0.5]], "relaxed_in": "r²SCAN+rVV10", "starting_structure": "a measured one from the Crystallography Open Database"}, "values": {"cohesive_energy_by_diffusion_Monte_Carlo_in_eV_per_atom": 4.87, "correction_by_diffusion_Monte_Carlo_to_the_cohesive_energy_in_eV_per_atom": -0.23}, "notes_on_the_results": {"notes": ["Cohesive energy by diffusion Monte Carlo: 4.87 ± 0.07 eV per atom, from free atoms with the same pseudopotentials, without zero-point motion.", "r²SCAN+rVV10 itself gives 5.10 eV per atom, so the correction by diffusion Monte Carlo is −0.23 ± 0.07.", "The walks were in supercells of 8 and 32 atoms at a time step of 0.025 Ha⁻¹, and in the smaller at 0.05 too. Their cohesive energies were first corrected in LDA, by −0.001 and −0.021 eV per atom for their k-points, and by −0.702 and −0.176 for their size, after Kwee, Zhang and Krakauer (2008). The extrapolation to an endless crystal then changes the larger's by +0.016, and that to no time step by −0.007. The walks' statistics alone give an error of 0.030."], "on_the_method": {"uncertainty_of_the_calculation": {"cohesive energy": "0.07 eV per atom"}}}, "run_times": {"this_calculation": ["Quantum ESPRESSO, LDA ground states without and with the KZK finite-size correction (2 atoms, 6×6×6 k-mesh, 150 Ry cutoff): 16 s on 16 vCPUs (Intel Xeon)."]}}